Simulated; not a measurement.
{"formula": "TiCo2", "space_group": "P6_3/mmc", "property": "plasma frequency and Fermi velocity", "method": {"name": "r²SCAN", "program": "The DFT code and BoltzTraP2 26.3.1", "known_error": "In our tests on 28 metals, its plasma frequencies missed the measured ones by 13% in the median and were mostly too high, most of all in the magnets Fe and FeSn, at 1.7 and 2.6 times the measured."}, "notes": ["BoltzTraP2 interpolated the bands from 720 irreducible k-points. The sums over the Fermi surface are at 300 K, without spin–orbit coupling. The plasma frequency is Drude's, unscreened. All electrons are taken to have one mean free path λ, which isn't calculated. Correlations that make electrons heavier are left out.", "These are the figures of the magnetic order that is given, and can change much with that order.", "The remaining notes are on the crystal's structure and ground state.", "A crystal with this formula and space group has been made, but this one began from another, predicted structure, and needn't have the same arrangement of atoms.", "r²SCAN puts the magnetic metals Cr, Fe and Co too low in energy beside many of their compounds, so one that has been made can seem unstable, most of all where that element is among its competing phases.", "r²SCAN can give a metal moments that are too large, or that the real one lacks, and can choose the wrong order."], "structure": {"cell": {"a": 4.738, "c": 7.679}, "sites": [["Ti", "4f", "1/3", "2/3", 0.0606], ["Co", "2a", 0, 0, 0], ["Co", "6h", 0.83, 0.66, 0.25]], "relaxed_in": "r²SCAN", "starting_structure": "a calculated one from the Open Quantum Materials Database"}, "values": {"plasma_frequency_eV": 3.1, "rms_fermi_velocity_1e5_m_per_s": 2.06, "resistivity_times_mean_free_path_1e-16_ohm_m2": 12.5, "lowest_plasma_frequency_eV": 2.93, "highest_plasma_frequency_eV": 3.42, "resistivity_times_mean_free_path_along_best_axis_1e-16_ohm_m2": 10.4, "resistivity_times_mean_free_path_along_worst_axis_1e-16_ohm_m2": 14.0, "spin_polarisation_of_current_percent": 49}, "ground_state": {"method": "r²SCAN", "program": "dft", "energy_above_hull_meV_per_atom": 50, "magnetic_order": "ferrimagnetic"}, "notes_on_the_results": {"notes": ["The plasma frequency is 2.93 eV in the ab plane and 3.42 along c, with a root mean square of 3.10.", "The resistivity times λ is 14.0 × 10⁻¹⁶ Ω m² in the ab plane and 10.4 along c, with a harmonic mean of 12.5.", "The mean plasma frequency is 2.68 eV for the majority spin and 1.57 eV for the minority spin, which add in squares. In these sums the two spins have 0.38 and 0.70 states per eV and atom, with root-mean-square velocities of 3.01 and 1.29 × 10⁵ m/s. With one relaxation time, the current's spin polarisation is 49%, in favour of the majority spin."]}, "run_times": {"this_property": ["r²SCAN single point with band energies, 8 runs (12 atoms, 847 k-points, spin-polarised): from 14 s (bands at 120 k-points) to 72 s (bands at 320 k-points) on 16 vCPUs, summing to 5.8 min.", "BoltzTraP2, band interpolation and Boltzmann transport, 4 runs (12 atoms, 27 bands): from 10 s (56 irreducible k-points) to 20 s (720 irreducible k-points) on 4 vCPUs (AMD EPYC), summing to 52 s.", "Together these used 95 vCPU-minutes."]}}